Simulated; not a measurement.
{"formula": "SiC", "space_group": "P6_3mc", "property": "point defect", "of": {"defect": "interstitial N"}, "method": {"name": "DD-RSH-CAM supercell at one k-point, with the atoms relaxed from where r²SCAN left them after a search in PBEsol, and corrected for its size, with r²SCAN's changes of energy in a larger supercell of 184 atoms", "program": "VASP 6.6.1, with our DFT code for the band gap and the permittivities, our DFT code for the search for higher spins, and pydefect 0.10.1 for the correction", "known_error": "This sort of defect wasn't checked systematically, but donors' levels deeper than 0.1 eV were 0.4 eV from measured ones on average, and anion vacancies' 0.2 eV; those tests had no larger supercell and no relaxation in the hybrid. This method failed a later check on impurities of many sorts, though it would have passed without the cases in Ge. It missed 6 of 24 measured levels, and we allowed at most a fifth. With each missed one put at a band edge, it was off by 19% of the gap on average, and a guess of mid-gap by 28%. That leaves out 82 more, which it hadn't settled or hadn't been run for. Of the 17 in hosts other than Ge it missed 3, and was off by 14%, against that guess's 25%."}, "notes": ["Charges from +3 to −3 were calculated, in a supercell of 96 atoms whose images lie 10.1 Å apart. There, at one mean-value k-point, away from Γ, VASP relaxed 43 defect structures with PBEsol, and then, with r²SCAN, the best at each charge that the defect held. A relaxation stops, often at its first step in the second functional, once it is predicted to gain under 4 meV more in the first or 8 meV in the second, and that gain is counted. One that runs out of steps may have up to 50 meV left. The size correction (after Kumagai and Oba) uses a static permittivity of 9.8 to 10.4 by axis.", "The remaining notes are on the crystal's structure and ground state.", "A crystal with this formula and space group has been made, but this one began from another, predicted structure, and needn't have the same arrangement of atoms.", "The gap in r²SCAN is typically 20 to 30% too narrow, by our tests."], "caution": "Some of these results are doubtful; see the notes after them.", "structure": {"cell": {"a": 3.078, "c": 10.076}, "sites": [["Si", "2a", 0, 0, 0], ["Si", "2b", "1/3", "2/3", 0.2501], ["C", "2a", 0, 0, 0.1874], ["C", "2b", "1/3", "2/3", 0.4381]], "relaxed_in": "r²SCAN", "starting_structure": "a calculated one from the Alexandria database"}, "values": {"host_band_gap_eV": 3.36, "stable_charges": [2, 1, 0, -1], "transition_levels": [{"charges": "+2/+1", "above_valence_band_eV": 0.29, "below_conduction_band_eV": 3.07}, {"charges": "+1/0", "above_valence_band_eV": 1.08, "below_conduction_band_eV": 2.28}, {"charges": "0/-1", "above_valence_band_eV": 2.31, "below_conduction_band_eV": 1.05}], "capture_of_a_carrier": {"charge_before": 1, "captures": "electron", "zero_phonon_line_eV": 2.28, "relaxation_energy_eV": 0.46, "mean_phonon_energy_meV": 113, "huang_rhys_factor": null, "classical_barrier_to_nonradiative_capture_eV": null, "emission_peak_if_radiative_eV": 1.82, "emission_width_at_300_K_eV": 0.55}}, "ground_state": {"method": "r²SCAN", "program": "our DFT code", "energy_above_hull_meV_per_atom": 0, "magnetic_order": "none"}, "notes_on_the_results": {"notes": ["VASP then relaxed the perfect cell and seven of the defect's structures in DD-RSH-CAM, on the same lattice. The perfect cell's atoms hardly moved. The valence-band top is the perfect cell's highest level, moved by r²SCAN's step from its k-point to the true top, and the gap of 3.4 eV is DD-RSH-CAM's by our DFT code. DD-RSH-CAM's share of exact exchange falls from 100% at short range to 15% at long range, which is the inverse of the crystal's electronic permittivity, and is half way between at 0.3 Å.", "With r²SCAN, VASP also relaxed the states that are stable or nearly so in a larger supercell, of 184 atoms whose images lie 13.0 Å apart, and corrected them likewise. That changed their energies by −0.04 eV at +2, −0.03 eV at +1, −0.03 eV at 0 and −0.02 eV at −1. DD-RSH-CAM wasn't run in that cell, and its energies at those charges are given the same changes.", "As the Fermi level rises through the gap, the defect's charge goes from +2 to +1, then 0, then −1. (+2/+1) lies 0.29 eV above the valence-band top and 3.07 eV below the conduction-band bottom. (+1/0) lies 1.08 eV above the valence-band top and 2.28 eV below the conduction-band bottom. (0/−1) lies 2.31 eV above the valence-band top and 1.05 eV below the conduction-band bottom.", "Counting from the valence-band top, the study from r²SCAN's energies, in HSE06's gap of 3.1 eV, has (+2/+1) at 0.30 eV; (+1/0) at 1.01 eV; (0/−1) at 2.24 eV. That puts (+2/+1) 2.85 eV, (+1/0) 2.13 eV and (0/−1) 0.90 eV below HSE06's conduction-band bottom.", "At a charge of −1, it has 1 C at 1.43 Å and 1 Si at 1.63 Å. At a charge of 0, with one unpaired electron and 63% of the atoms' spin on one C, it has 1 C at 1.38 Å. At a charge of +1, it has 1 C at 1.32 Å. At a charge of +2, with one unpaired electron and 52% of the atoms' spin on one N, it has 1 C at 1.27 Å.", "At a charge of +3 it can rearrange, but the best such structure that was found misses being stable by 0.63 eV where it comes nearest: it has 1 C at 1.21 Å.", "Where a closed shell's last filled and first empty orbitals lay close in energy and were at least partly localised, our DFT code relaxed it in r²SCAN both without spin and as a triplet, in the first supercell. For the charge of +1, where they lay 0.85 eV apart, the triplet lies 0.14 eV higher than the closed shell. So the spin at +1 is unsure in r²SCAN. Our DFT code then ran DD-RSH-CAM on both spins, each held at its own structure in r²SCAN. In DD-RSH-CAM the triplet at +1 is 0.22 eV higher than the closed shell. The spins' order may differ in the larger supercell, where they weren't compared. No state with opposed spins and no net moment was sought.", "The defect's own relaxation in DD-RSH-CAM gained 0.08 eV at +3, 0.02 eV at +2, 0.01 eV at +1, 0.00 eV at 0, 0.01 eV at −1, 0.00 eV at −2 and 0.01 eV at −3.", "At a charge of +1 the defect can capture an electron from the conduction-band bottom, which frees 2.28 eV. The atoms then move, by 0.8 amu^½ Å in mass-weighted distance, and give 0.46 eV to phonons, so the emission peaks at 1.82 eV. Of that relaxation, 0.10 eV is the correction for the cell's size, mostly for the ions' polarisation beyond it. The motion and its forces are only those within the cell. By the forces that set off that motion, the phonons' mean energy is 113 meV. That makes the band 0.54 eV wide at half its height in the cold, and 0.55 eV at 300 K. The classical barrier to capture and the Huang–Rhys factor are too sensitive to the small forces that were left on the initial structure to be given. Any error in DD-RSH-CAM's gap passes into these energies. Stiff modes rule the phonons' mean energy, so a Huang–Rhys factor made from it would be a lower bound. This hybrid's light wasn't checked against measurement.", "That near the valence-band top, and at so high a charge, (+2/+1) may not lie in the gap at all, given the error of the correction for the cell's size.", "Each charge's spin was chosen at a k-point that splits degenerate levels, and in PBEsol unless another came close there or a triplet was run as above, so a higher one may be the true one. Only its likeliest places were calculated, so a lower one may have been missed. Only the nearest neighbours are listed, so longer bonds may be left out.", "The functionals r²SCAN, HSE06 and DD-RSH-CAM agree that this defect can turn positive (a donor level) or negative (an acceptor level), and that it is stable at a charge of +2, +1, 0 and −1. A level counts here however deep it is, and needn't dope the crystal. Of the levels that can be compared, (+2/+1) differs most: r²SCAN, HSE06 and DD-RSH-CAM put it 10%, 3% and 9% of the way up their gaps, and differ by 7% of the gap. These results aren't independent: each hybrid starts from r²SCAN's structures and spins and tries no other charge, and r²SCAN takes HSE06's band edges."]}, "run_times": {"this_property": ["Our DFT code, r²SCAN DFPT permittivity and Born charges with their ground state (8 atoms, 192 k-points, further k-points of its own for the field's response): 10 s on 4 vCPUs (AMD EPYC).", "Our DFT code, RPA@r²SCAN dielectric matrix at one q-point with its ground state (8 atoms, 9 k-points, 742 empty bands, 150 eV screening cutoff): 9 s on 4 vCPUs (AMD EPYC).", "Our DFT code, DD-RSH-CAM single point (8 atoms, 192 k-points): 10 s on 16 vCPUs (AMD EPYC).", "Our DFT code, DD-RSH-CAM's screened stand-in single point with band energies (8 atoms, 192 k-points, bands at 2 k-points): 21 s on 16 vCPUs (AMD EPYC).", "Our DFT code, r²SCAN single point (8 atoms, 192 k-points): 10 s on 4 vCPUs (Intel Xeon).", "Our DFT code, HSE06 single point with band energies (8 atoms, 192 k-points, bands at 2 k-points): 10 s on 16 vCPUs (Intel Xeon).", "Our DFT code, r²SCAN single point with band energies (8 atoms, 300 k-points, bands at 4 k-points): 7 s on 4 vCPUs (Intel Xeon).", "Our DFT code, r²SCAN DFPT Γ-point phonons, permittivity and Born charges with their ground state (8 atoms, 192 k-points, further k-points of its own for the field's response): 13 s on 16 vCPUs (Intel Xeon).", "pydefect, finite-size charge corrections, 59 runs: 2 to 3 s each on 4 vCPUs, summing to 2.5 min.", "Our DFT code, r²SCAN relaxation of a supercell's atoms, to compare its spins, 2 runs (97 atoms, 1 k-point): 73 s (3 steps) and 5.5 min (spin-polarised, 4 steps) on 4 vCPUs (Intel Xeon).", "Our DFT code, DD-RSH-CAM single point of a supercell, to compare its spins, 2 runs (97 atoms, 1 k-point): 5.0 min and 9.6 min (spin-polarised) on 4 vCPUs (Intel Xeon).", "Its runs, timed or not, include those on the perfect crystal, and the semilocal search for the defect's structures."]}}